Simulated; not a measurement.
{"formula": "YSiSe3", "space_group": "P2_1/c", "property": "phonon spectrum", "method": {"name": "harmonic phonons by finite displacements in r²SCAN", "program": "Our DFT code for the forces and phonopy 4.13 for the interpolation, with our own scripts for the force constants and sums", "known_error": "In our tests of r²SCAN, 11 of 136 crystals with a measured structure had an imaginary mode, and in 7 crystals whose lowest mode was at 20i to 73i cm⁻¹, VASP's lay within 9 cm⁻¹ of it."}, "notes": ["The force constants are from frozen waves at 8 distinct wavevectors, on a superlattice that is at least 13 Å across.", "The LO–TO splitting is from Born charges and ε∞ found by perturbation theory in our DFT code with r²SCAN.", "The zone's boundary is listed only where a wave doubles the cell.", "The dispersion's lines are in the reciprocal axes of the conventional cell, and run from Γ up to the wave that doubles the primitive cell. A point with * is interpolated, which is least sure for the lowest branches, and can make a real mode imaginary. At ζ = 0 the longitudinal modes have their shift for that direction.", "A negative frequency is an imaginary one.", "Wavevectors q are in the reciprocal axes of the conventional cell.", "The remaining notes are on the crystal's structure and ground state.", "The gap in r²SCAN is typically 20 to 30% too narrow, by our tests."], "caution": "Some of these results are doubtful; see the notes after them.", "values": {"has_imaginary_modes": null, "highest_frequency_cm-1": 560, "optical_frequencies_at_gamma_cm-1": [-4, 30, 68, 74, 76, 77, 78, 84, 86, 87, 92, 93, 98, 103, 109, 113, 114, 115, 116, 117, 119, 120, 121, 122, 127, 134, 134, 135, 138, 141, 146, 149, 155, 155, 156, 164, 166, 173, 174, 179, 179, 185, 187, 218, 218, 280, 287, 411, 420, 424, 432, 442, 447, 452, 453, 559, 559], "frequencies_at_zone_boundary_cm-1": {"q = (0, 1/2, 0)": [22, 22, 54, 54, 58, 58, 69, 69, 81, 81, 82, 82, 86, 86, 92, 92, 100, 100, 106, 106, 110, 110, 122, 122, 122, 122, 128, 128, 137, 137, 141, 141, 150, 150, 153, 153, 159, 159, 163, 163, 168, 168, 176, 176, 200, 200, 218, 218, 285, 285, 416, 416, 432, 432, 445, 445, 455, 455, 559, 559], "q = (0, 0, 1/2)": [29, 29, 39, 39, 48, 48, 59, 59, 76, 76, 84, 84, 89, 89, 100, 100, 103, 103, 110, 110, 117, 117, 120, 120, 127, 127, 131, 131, 133, 133, 136, 136, 145, 145, 155, 155, 163, 163, 164, 164, 174, 174, 179, 179, 187, 187, 218, 218, 286, 286, 415, 415, 428, 428, 444, 444, 459, 459, 559, 559], "q = (0, 1/2, 1/2)": [30, 30, 37, 37, 58, 58, 74, 74, 79, 79, 88, 88, 89, 89, 95, 95, 102, 102, 107, 107, 108, 108, 121, 121, 125, 125, 129, 129, 134, 134, 141, 141, 146, 146, 153, 153, 157, 157, 164, 164, 167, 167, 183, 183, 193, 193, 218, 218, 285, 285, 418, 418, 428, 428, 444, 444, 456, 456, 560, 560], "q = (1/2, 0, 1/2)": [31, 31, 52, 52, 58, 58, 66, 66, 74, 74, 81, 81, 89, 89, 96, 96, 100, 100, 102, 102, 111, 111, 122, 122, 126, 126, 129, 129, 136, 136, 136, 136, 141, 141, 158, 158, 162, 162, 164, 164, 174, 174, 179, 179, 195, 195, 217, 217, 284, 284, 418, 418, 435, 435, 447, 447, 451, 451, 560, 560], "q = (1/2, 1/2, 1/2)": [34, 34, 43, 43, 68, 68, 69, 69, 76, 76, 77, 77, 84, 84, 92, 92, 94, 94, 102, 102, 111, 111, 118, 118, 129, 129, 136, 136, 137, 137, 146, 146, 149, 149, 155, 155, 159, 159, 170, 170, 171, 171, 181, 181, 183, 183, 218, 218, 284, 284, 419, 419, 434, 434, 446, 446, 450, 450, 559, 559], "q = (1/2, 0, 0)": [34, 42, 50, 59, 59, 61, 66, 71, 74, 76, 81, 81, 82, 84, 92, 95, 100, 103, 106, 108, 111, 115, 118, 119, 120, 125, 126, 128, 130, 133, 141, 141, 142, 143, 149, 158, 159, 162, 170, 170, 174, 174, 180, 184, 188, 192, 217, 219, 280, 289, 415, 419, 431, 433, 446, 451, 451, 451, 559, 560], "q = (1/2, 1/2, 0)": [39, 39, 54, 54, 63, 63, 66, 66, 76, 76, 79, 79, 88, 88, 91, 91, 93, 93, 97, 97, 111, 111, 120, 120, 128, 128, 133, 133, 138, 138, 148, 148, 150, 150, 155, 155, 161, 161, 165, 165, 174, 174, 179, 179, 184, 184, 218, 218, 284, 284, 418, 418, 433, 433, 447, 447, 451, 451, 560, 560]}, "dispersion_cm-1": {"(ζ, 0, 0)": {"ζ = 0": [-4, 0, 0, 0, 30, 68, 76, 77, 78, 80, 85, 86, 87, 92, 93, 103, 105, 109, 113, 115, 115, 117, 117, 119, 120, 122, 126, 127, 134, 135, 138, 141, 145, 146, 149, 155, 156, 156, 164, 166, 173, 176, 179, 179, 185, 204, 218, 218, 285, 287, 411, 420, 430, 432, 442, 447, 452, 456, 559, 559], "ζ = 1/4*": [18, 27, 36, 45, 47, 67, 69, 69, 76, 77, 79, 84, 87, 93, 93, 98, 98, 106, 109, 111, 113, 114, 117, 117, 125, 125, 126, 131, 131, 133, 137, 139, 146, 146, 149, 154, 157, 162, 166, 167, 175, 176, 178, 180, 186, 199, 217, 218, 284, 287, 413, 419, 431, 431, 443, 449, 452, 454, 559, 559], "ζ = 1/2": [34, 42, 50, 59, 59, 61, 66, 71, 74, 76, 81, 81, 82, 84, 92, 95, 100, 103, 106, 108, 111, 115, 118, 119, 120, 125, 126, 128, 130, 133, 141, 141, 142, 143, 149, 158, 159, 162, 170, 170, 174, 174, 180, 184, 188, 192, 217, 219, 280, 289, 415, 419, 431, 433, 446, 451, 451, 451, 559, 560]}, "(0, ζ, 0)": {"ζ = 0": [-4, 0, 0, 0, 30, 68, 74, 76, 77, 78, 85, 86, 87, 92, 93, 98, 104, 109, 113, 114, 116, 117, 118, 120, 120, 121, 122, 132, 134, 134, 135, 140, 141, 149, 150, 155, 155, 156, 164, 166, 173, 174, 179, 179, 187, 211, 218, 218, 280, 294, 411, 420, 424, 438, 442, 447, 453, 458, 559, 559], "ζ = 1/4*": [13, 21, 29, 37, 47, 67, 69, 73, 74, 82, 83, 83, 86, 91, 94, 98, 100, 104, 105, 108, 113, 115, 119, 122, 122, 122, 125, 129, 136, 136, 136, 146, 147, 150, 150, 154, 154, 158, 160, 164, 169, 175, 176, 178, 191, 208, 218, 218, 282, 291, 413, 419, 427, 436, 443, 447, 453, 457, 559, 559], "ζ = 1/2": [22, 22, 54, 54, 58, 58, 69, 69, 81, 81, 82, 82, 86, 86, 92, 92, 100, 100, 106, 106, 110, 110, 122, 122, 122, 122, 128, 128, 137, 137, 141, 141, 150, 150, 153, 153, 159, 159, 163, 163, 168, 168, 176, 176, 200, 200, 218, 218, 285, 285, 416, 416, 432, 432, 445, 445, 455, 455, 559, 559]}, "(0, 0, ζ)": {"ζ = 0": [-4, 0, 0, 0, 30, 68, 76, 77, 78, 78, 85, 86, 87, 92, 93, 102, 103, 109, 113, 115, 116, 117, 119, 120, 121, 122, 127, 133, 134, 135, 138, 141, 142, 146, 149, 155, 156, 164, 166, 168, 173, 175, 179, 179, 185, 188, 218, 218, 285, 287, 411, 420, 425, 432, 442, 447, 452, 462, 559, 559], "ζ = 1/4*": [18, 19, 24, 25, 38, 61, 65, 70, 77, 82, 84, 85, 87, 93, 93, 102, 103, 106, 111, 111, 116, 118, 120, 120, 124, 127, 127, 133, 134, 135, 136, 138, 142, 147, 152, 156, 157, 162, 165, 168, 173, 174, 179, 179, 186, 188, 218, 218, 285, 286, 412, 418, 425, 431, 442, 445, 455, 461, 559, 559], "ζ = 1/2": [29, 29, 39, 39, 48, 48, 59, 59, 76, 76, 84, 84, 89, 89, 100, 100, 103, 103, 110, 110, 117, 117, 120, 120, 127, 127, 131, 131, 133, 133, 136, 136, 145, 145, 155, 155, 163, 163, 164, 164, 174, 174, 179, 179, 187, 187, 218, 218, 286, 286, 415, 415, 428, 428, 444, 444, 459, 459, 559, 559]}}, "density_of_states": {"bin_width_cm-1": 40, "percent_of_modes": [4, 13, 21, 24, 15, 4, 0, 3, 0, 0, 7, 7, 0, 3, 0], "percent_imaginary": "<0.1"}, "mean_frequency_cm-1": null, "zero_point_energy_meV_per_atom": null, "vibrational_entropy_J_per_K_mol_atoms": null, "isochoric_heat_capacity_J_per_K_mol_atoms": null}, "structure": {"cell": {"a": 6.759, "b": 7.465, "c": 11.584, "beta": 122.96}, "sites": [["Y", "4e", 0.2043, 0.1239, 0.2512], ["Si", "4e", 0.1421, 0.6029, 0.0637], ["Se", "4e", 0.0806, 0.1747, 0.9275], ["Se", "4e", 0.2777, 0.6933, 0.9328], ["Se", "4e", 0.4171, 0.0267, 0.7646]], "relaxed_in": "r²SCAN", "starting_structure": "a calculated one from the Alexandria database"}, "ground_state": {"method": "r²SCAN", "program": "our DFT code", "energy_above_hull_meV_per_atom": 28, "magnetic_order": "none"}, "notes_on_the_results": {"notes": ["It isn't settled whether any mode is imaginary. The lowest calculated mode is 4i cm⁻¹ at Γ. That mode's stiffness is within the calculation's noise of zero. It has 64% of its kinetic energy on Se and 34% on Y.", "The optical frequencies at Γ are without the shift of the longitudinal modes, which takes none above the highest.", "The sums over the modes don't count as values, since they need every mode to be real, which is in doubt. With every imaginary mode taken as a real one of the same size, the sums over the zone give a mean frequency of 183 cm⁻¹, a zero-point energy of 34.0 meV per atom, and at 298 K an entropy of 35.3 and a heat capacity of 22.8 J/(K·mol of atoms). The lowest gap in the spectrum runs from 219 to 280 cm⁻¹."]}, "run_times": {"this_property": ["Our DFT code, r²SCAN single point, 139 runs: from 8 s (20 atoms, 64 k-points) to 2.1 min (40 atoms, 32 k-points) on 16 vCPUs, summing to 97 min.", "Our DFT code, r²SCAN DFPT permittivity and Born charges with their ground state (20 atoms, 36 k-points, further k-points of its own for the field's response): 48 s on 16 vCPUs (AMD EPYC).", "phonopy, phonon spectrum and thermal properties from given force constants (20 atoms): 10 s on 4 vCPUs (Intel Xeon).", "phonopy, phonon density of states from given force constants (20 atoms): 2 s on 4 vCPUs (Intel Xeon).", "phonopy, phonon dispersion from given force constants (20 atoms): 2 s on 4 vCPUs (Intel Xeon).", "Together these used 26 vCPU-hours."]}}